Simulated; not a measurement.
{"formula": "Ba2SrWN4", "space_group": "Pmn2_1", "property": "refractive index and optical absorption", "method": {"name": "r²SCAN by independent particles, moved to HSE06's gap, without excitons, local fields, phonons or spin–orbit coupling", "program": "dft", "known_error": "In our tests on 54 crystals with direct gaps over 1.2 eV, it missed the refractive index measured below the gap by 3% on average, while Abbe numbers were about a quarter too high, and absorption near the edge was often only half the measured."}, "notes": ["If p, d or f levels of W form a band edge, spin–orbit coupling mixes them, which can brighten a weak or forbidden transition, though not one that parity forbids, and can shrink the spread between polarisations.", "The onsets share the error of HSE06's gap. In our tests on 150 semiconductors to which it gave 1 to 4 eV, HSE06 missed the measured gap by 0.3 eV on average, and was up to about 1 eV too narrow in ionic ones.", "Coordinates of k are in the reciprocal axes of the conventional cell.", "The remaining notes are on the crystal's structure and ground state.", "The gap in r²SCAN is typically 20 to 30% too narrow, by our tests."], "values": {"refractive_index_at_long_wavelengths": 2.26, "electronic_permittivity": 5.12, "refractive_index_at_589_nm": 2.39, "refractive_index_at_589_nm_by_polarisation": {"along a": 2.39, "along b": 2.4, "along c": 2.36}, "birefringence_at_long_wavelengths": 0.029, "birefringence_at_589_nm": 0.043, "abbe_number": null, "onset_of_direct_absorption_at_1_per_μm_eV": 3.02, "onset_above_band_gap_eV": 0.61, "onset_of_direct_absorption_at_10_per_μm_eV": 3.42, "direct_absorption_at_589_nm_per_μm": 0, "efficiency_of_an_ideal_solar_cell_0.5_μm_thick_by_direct_absorption_percent": 3.8}, "structure": {"cell": {"a": 7.899, "b": 7.256, "c": 5.98}, "sites": [["Ba", "4b", 0.2419, 0.1763, 0], ["Sr", "2a", 0, 0.3653, 0.495], ["W", "2a", 0, 0.6736, 0.9717], ["N", "2a", 0, 0.4277, 0.074], ["N", "2a", 0, 0.6678, 0.6606], ["N", "4b", 0.2015, 0.7997, 0.0483]], "relaxed_in": "r²SCAN", "starting_structure": "a calculated one from the Alexandria database"}, "ground_state": {"method": "r²SCAN", "program": "dft", "energy_above_hull_meV_per_atom": 112, "magnetic_order": "none"}, "notes_on_the_results": {"notes": ["Every transition is moved up by 0.68 eV, which makes the least direct gap 2.59 eV, as in HSE06. The band gap in HSE06 is 2.41 eV, and without phonons nothing is absorbed between the two.", "The transition across r²SCAN's least direct gap, at the zone-boundary point k = (0, 0.5, 0), is forbidden or nearly so: its Kane energy 2|p|²/m is under 0.01 eV. The first transition at that point whose mean Kane energy is 1 eV or more lies 1.99 eV higher.", "Direct absorption that is under 1 per μm, but can still matter in a thick piece, begins at the least direct gap of 2.59 eV.", "Some polarisation reaches 1 per μm at 2.97 eV, and at 3.13 eV all of them do, a spread of 0.17 eV. By axis, it is first reached at 2.97 eV along a, 3.13 eV along b and 3.09 eV along c.", "Up to 10 eV, the mean ε₂, smoothed by 0.1 eV, has peaks of 6.7 at 5.2 eV and 6.1 at 6.0 eV.", "The mean index rises by 0.1122 from 656 to 486 nm, for an Abbe number of 12.4, which doesn't count, since the crystal absorbs at or near those wavelengths.", "Sunlight (AM1.5G) offers 7.3 mA/cm² above the band gap of 2.41 eV, of which a film 500 nm thick on a mirror, with no reflection at its front, absorbs 2.0 by direct transitions. With only the radiative loss of a perfect absorber with that gap, a film's efficiency would be 3.8%."]}, "run_times": {"this_property": ["HSE06 single point with band energies (16 atoms, 36 k-points, bands at 5 k-points): 30 s on 16 vCPUs (AMD EPYC).", "r²SCAN single point with independent-particle optics (16 atoms, 48 k-points, 24-point k-mesh for the optics, 169 bands, k·p interpolation between the k-points): 1.7 min on 4 vCPUs (AMD EPYC).", "r²SCAN single point with independent-particle optics (16 atoms, 48 k-points, 1 k-point for the optics, 67 empty bands): 38 s on 4 vCPUs (AMD EPYC).", "Together these used 17 vCPU-minutes."]}}